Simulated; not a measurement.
{"formula": "C10H12CdN4O4", "space_group": "P-1", "property": "relaxed structure and formation energy", "method": {"name": "r²SCAN+rVV10", "program": "dft", "known_error": "On molecular and organic crystals with hydrogen in our tests, none with a Hubbard U, it put 14 formation energies 0.1 eV per atom below their measured enthalpies, and made volumes 5% too small, on average. Its competing phases and elements may have used one too. Put on one zero, their energies agreed within 0.13 meV per atom in nine of ten, but about one magnetic run in fifty ended in another state."}, "notes": ["The hull is built from a list of measured and predicted phases of these elements, in the same method. Most of those were relaxed by a learned potential and then loosely by DFT, which in a few left the potential's cell as it was.", "The formation energy leaves out zero-point energy, which matters with so much hydrogen, and in our tests those of compounds rich in N–H bonds lay 0.06 to 0.19 eV per atom below their measured enthalpies.", "An organic compound can lie far above the hull and still keep, since its bonds change only over high barriers.", "The groups are judged by their atoms' distances, and leave out bonds to metals.", "A label such as C1 counts that element's sites, in the structure's order.", "The formation energy is relative to hcp Cd, graphite, O₂ molecules, N₂ molecules and H₂ molecules.", "Our list of phases has no other structure of this formula, so none was compared.", "The gap in r²SCAN+rVV10 is typically 20 to 30% too narrow, by our tests."], "values": {"formation_energy_eV_per_atom": -0.342, "energy_above_hull_meV_per_atom": 179, "cohesive_energy_eV_per_atom": 4.76, "band_gap_eV": 4.12, "gap_is_direct": false, "least_direct_gap_eV": 4.13, "density_g_per_cm3": 1.93, "volume_Å3_per_atom": 10.11, "magnetic_order": "none", "covalent_groups_of_non_metals_per_formula_unit": {"C6H6N4": 1, "C2H3O2": 2}, "dimensions_of_bonding": 2, "is_polar": false, "nearest_neighbours_Å": {"N–H": 1.05, "C–H": 1.08, "C–O": 1.26, "C–N": 1.33, "C–C": 1.39, "Cd–O": 2.28}, "neighbours": {"Cd": "4 O (2 at 2.28 and 2 at 2.34 Å) and 2 N at 2.31 Å [CdO₄N₂ octahedron, angles 84 to 96°]", "C1": "3 C (1 at 1.39, 1 at 1.41 and 1 at 1.45 Å)", "C2 and C3": "1 H at 1.08 Å, 1 N at 1.33 to 1.34 Å and 1 C at 1.39 to 1.41 Å (N–C–C 107 to 111°)", "C4": "2 O at 1.26 and 1.27 Å (124° apart) and 1 C at 1.51 Å", "C5": "3 H at 1.09 Å and 1 C at 1.51 Å", "O1 and O2": "1 C at 1.26 to 1.27 Å and 1 Cd at 2.28 to 2.34 Å (C–O–Cd 121 to 128°)", "N1": "1 C at 1.33 Å, 1 N at 1.34 Å (C–N–N 106°) and 1 Cd at 2.31 Å", "N2": "1 H at 1.05 Å, 1 N at 1.34 Å and 1 C at 1.34 Å (N–N–C 111°)", "H1, H2, H3, H5 and H6": "1 C at 1.08 to 1.09 Å", "H4": "1 N at 1.05 Å, facing 1 O at 1.66 Å (N–H···O 166°)"}, "lowest_mixture_of_other_formulas": [{"formula": "NH4CH2O2N", "space_group": "Ibam", "share_of_atoms": 0.532, "formation_energy_eV_per_atom": -0.731, "structure_is_from": "the Materials Project"}, {"formula": "C", "share_of_atoms": 0.274}, {"formula": "NH3", "space_group": "P2_13", "share_of_atoms": 0.129, "formation_energy_eV_per_atom": -0.365, "structure_is_from": "the Materials Project"}, {"formula": "CdO", "space_group": "Fm-3m", "share_of_atoms": 0.065, "formation_energy_eV_per_atom": -1.313, "structure_is_from": "the Materials Project"}], "energy_above_that_mixture_meV_per_atom": 179}, "measured": ["Measured at 298 K: a = 4.997 Å, b = 7.224 Å, c = 10.384 Å, α = 73.11°, β = 84.63° and γ = 70.14° (Inorganic Chemistry, 2012; COD 4329100). The relaxed volume is 7.1% smaller. In the measured cell, the relaxed fractional coordinates put every atom but H within 0.15 Å of its measured place, and every H within 0.71 Å. A measured place of H is often rough, above all where it was found with X-rays, which hardly see H and put it too near the atom that it is bonded to. One C atom's nearest C in the measured crystal lies at 1.45 Å, and in the relaxed one those two lie 1.51 Å apart. Either the calculation or the measurement may be at fault, since published coordinates are often much less sure than the cell.", "Measured: volume 10.88 Å³/atom (298 K, diffraction)."], "structure": {"cell": {"a": 5.011, "b": 6.731, "c": 10.36, "alpha": 74.21, "beta": 84.81, "gamma": 68.72}, "sites": [["Cd", "1a", 0, 0, 0], ["C", "2i", 0.0427, 0.0159, 0.4304], ["C", "2i", 0.0324, 0.0615, 0.669], ["C", "2i", 0.2157, 0.133, 0.3636], ["C", "2i", 0.3647, 0.319, 0.9058], ["C", "2i", 0.456, 0.4723, 0.7907], ["O", "2i", 0.133, 0.2934, 0.8931], ["O", "2i", 0.4786, 0.7725, 0.9891], ["N", "2i", 0.0842, 0.0047, 0.2141], ["N", "2i", 0.2334, 0.1225, 0.2355], ["H", "2i", 0.1632, 0.1607, 0.6626], ["H", "2i", 0.3289, 0.6403, 0.7959], ["H", "2i", 0.3246, 0.2211, 0.3983], ["H", "2i", 0.3483, 0.1813, 0.1542], ["H", "2i", 0.3183, 0.5534, 0.2013], ["H", "2i", 0.5922, 0.5469, 0.3049]], "relaxed_in": "r²SCAN+rVV10", "before_relaxation": {"source": "a measured one from the Crystallography Open Database", "space_group": "P-1", "cell": {"a": 4.997, "b": 7.224, "c": 10.384, "alpha": 73.11, "beta": 84.63, "gamma": 70.14}, "sites": [["Cd", "1a", 0, 0, 0], ["C", "2i", 0.0294, 0.0152, 0.4265], ["C", "2i", 0.0487, 0.0579, 0.6656], ["C", "2i", 0.1973, 0.1282, 0.3636], ["C", "2i", 0.3779, 0.3116, 0.9039], ["C", "2i", 0.4481, 0.4684, 0.7972], ["O", "2i", 0.1553, 0.2728, 0.8965], ["O", "2i", 0.46, 0.7849, 0.9967], ["N", "2i", 0.071, 0.0098, 0.2146], ["N", "2i", 0.223, 0.1249, 0.2327], ["H", "2i", 0.1662, 0.1417, 0.6492], ["H", "2i", 0.28, 0.581, 0.767], ["H", "2i", 0.2818, 0.1974, 0.4041], ["H", "2i", 0.3286, 0.1913, 0.1656], ["H", "2i", 0.4207, 0.4868, 0.1698], ["H", "2i", 0.4689, 0.5861, 0.2756]]}}, "notes_on_the_results": {"notes": ["DFT reaches this structure both by itself and after a learned potential has taken the relaxation's first steps. No distortion of lower symmetry was looked for, except any that an order of spins or orbitals brings, so the crystal may be unstable against one.", "Its volume ends 7% smaller and its cell's b ends 7% shorter than in the measured structure from which it began. The calculation leaves out thermal and zero-point expansion.", "The strongest bonds, judged by their lengths, form layers, and the shortest contact between those is H–H at 2.50 Å. Between atoms other than H it is C–O at 3.28 Å.", "No moments survive from a start with parallel spins.", "The band gap is indirect, from the zone-boundary point k = (0, 0.5, 0) to Γ. The least direct gap lies at Γ. Here k is in the reciprocal axes of the conventional cell."]}, "run_times": {"relaxation_and_ground_state": ["The learned potential PET-MAD, first guess at the structure, which DFT may not use (31 atoms): 22 s on 4 vCPUs (AMD EPYC).", "r²SCAN+rVV10 single point, 2 runs (31 atoms, 30 k-points, spin-polarised): 8 to 11 s each on 16 vCPUs (AMD EPYC).", "r²SCAN+rVV10 relaxation, 5 runs (31 atoms): from 8 s (30 k-points, 2 steps) to 20 s (30 k-points, 15 steps) on 16 vCPUs (AMD EPYC), summing to 77 s.", "r²SCAN+rVV10 single point with band energies, 2 runs (31 atoms, 30 k-points): 8 s (bands at 29 k-points) and 18 s (bands at 129 k-points) on 16 vCPUs (AMD EPYC).", "Together these used 34 vCPU-minutes."]}}